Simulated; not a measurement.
{"formula": "La8In2Sn", "space_group": "Immm", "property": "orbital make-up of the electronic states", "method": {"name": "r²SCAN, with Löwdin's projections of the states", "program": "our DFT code", "known_error": "In our tests on 61 crystals, our DFT code and VASP agreed within 0.05 eV on a centre and 1 point on a share nine times in ten, but another choice of orbitals often changes a share by 10 to 60% of itself, and typically moves a centre by 0.1 eV, or by 0.3 for an early metal's d and 0.7 for a metal's p."}, "notes": ["Our DFT code projects the states on free atoms' orbitals, made orthogonal by Löwdin's method, and our own script averages over energy, so counts and shares are approximate.", "A shell's centre is the mean energy of the middle 80% of its filled states, over all its element's atoms, and its marks are the means around their 10% and 90% points. Its count includes its share of the bonds, so a formally empty shell has one too.", "Energies are from the Fermi level, and states are counted down to −12 eV, or −17 for La 5d, In 5s, In 5p, Sn 5s and Sn 5p. A shell may have gaps between its marks, so its centre is a mean and needn't be a level. Weight in a distant band can pull a mark far out, and the centre too.", "Densities of states are of both spins, and are converged to about 5%, except beside narrow peaks and in dips. Those at the Fermi level are averaged over about 0.1 eV, so beside a steep edge they take in its tail.", "The rest of the states lies in shells that aren't named, such as most elements' outer s, or in no orbital, as between the atoms. Most metals' empty p shells aren't projected on, so their neighbours' counts and shares take in part of that weight.", "The d shell of La is wide enough to take in part of the neighbours' states, so its weight in the filled states and at the Fermi level can be too high.", "The f shell of La is empty in the free atom, so its count is mixed in from other states, and its weight in the filled states and at the Fermi level depends much on the projection.", "These states are calculated without spin–orbit coupling, which would split In 5p and Sn 5p.", "The remaining notes are on the crystal's structure and ground state.", "r²SCAN can give a metal moments that are too large, or that the real one lacks, and can choose the wrong order."], "values": {"filled_shells": {"La 5d": {"electrons_per_atom": 2.2, "centre_eV": -1.17, "lower_mark_eV": -3.6, "upper_mark_eV": -0.2}, "La 4f": {"electrons_per_atom": 0.1, "centre_eV": -0.84, "lower_mark_eV": -2.4, "upper_mark_eV": -0.1}, "In 5s": {"electrons_per_atom": 1.2, "centre_eV": -5.34, "lower_mark_eV": -5.6, "upper_mark_eV": -4.6}, "In 5p": {"electrons_per_atom": 2.2, "centre_eV": -1.33, "lower_mark_eV": -2.3, "upper_mark_eV": -0.5}, "Sn 5s": {"electrons_per_atom": 1.3, "centre_eV": -7.15, "lower_mark_eV": -7.3, "upper_mark_eV": -6.5}, "Sn 5p": {"electrons_per_atom": 2.8, "centre_eV": -1.97, "lower_mark_eV": -2.5, "upper_mark_eV": -0.8}}, "states_at_the_fermi_level_per_eV_per_atom": 0.97, "mean_states_per_eV_per_atom_in_ranges_from_the_fermi_level": {"−1.5 to 0 eV": 1.07, "−0.3 to 0 eV": 1.12, "0 to 0.3 eV": 0.94, "0 to 1.5 eV": 1.45}, "shares_at_the_fermi_level_percent": {"La 5d": 75, "La 4f": 7, "In 5p": 7, "Sn 5p": 2, "the rest": 8}, "states_at_the_fermi_level_per_eV_per_atom_of_its_element": {"La 5d": 1.0, "La 4f": 0.1, "In 5s": 0.02, "In 5p": 0.38, "Sn 5s": 0.016, "Sn 5p": 0.23}}, "structure": {"cell": {"a": 5.386, "b": 8.684, "c": 15.932}, "sites": [["La", "4g", 0, 0.3031, 0], ["La", "4i", 0, 0, 0.1343], ["La", "8l", 0, 0.2235, 0.3453], ["In", "4j", 0.5, 0, 0.3065], ["Sn", "2b", 0, 0.5, 0.5]], "relaxed_in": "r²SCAN", "starting_structure": "a calculated one from the Alexandria database"}, "ground_state": {"method": "r²SCAN", "program": "our DFT code", "energy_above_hull_meV_per_atom": 79, "magnetic_order": "antiferromagnetic"}, "notes_on_the_results": {"notes": ["Within 1.5 eV of the Fermi level the density of states, per eV and atom and averaged over about 0.1 eV, is highest (2.31) at the upper end of that range. Within 1.5 eV of the Fermi level it is lowest (0.89) at −0.95 eV."]}, "run_times": {"this_property": ["Our DFT code, r²SCAN single point with density of states, 2 runs (22 atoms, 7×7×7 k-mesh, 13×13×13 k-mesh for the density of states, spin-polarised): 41 to 92 min each on 16 vCPUs (Intel Xeon)."]}}